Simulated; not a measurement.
{"formula": "Hf2ON2", "space_group": "I4/mmm", "property": "vacancy", "of": {"defect": "Hf vacancy", "charge": 0}, "method": {"name": "r²SCAN supercell, relaxed in a fixed cell", "program": "dft", "known_error": "In 25 pure metals the vacancy's energy was 0.3 eV from the measured one on average and up to 1.1 eV off, and five vacancies other than O's in compounds with a gap were 0.2 to 1.1 eV too low; no alloy or metallic compound was checked, and of magnetic compounds only two oxides, whose O vacancies were 0.3 and 0.9 eV too high."}, "notes": ["It is in a supercell of 60 atoms that repeats every 10.9 Å.", "In the compound the chemical potential of Hf is at most its element's, and wherever it is lower, the vacancy costs less by as much.", "Only the neutral defect was calculated, though in a crystal with a gap a charged one may cost less.", "The values leave out spin–orbit coupling.", "The remaining notes are on the crystal's structure and ground state.", "The gap in r²SCAN is typically 20 to 30% too narrow, by our tests."], "structure": {"cell": {"a": 3.991, "c": 10.852}, "sites": [["Hf", "4e", 0, 0, 0.179], ["O", "2a", 0, 0, 0], ["N", "4d", 0, 0.5, 0.25]], "relaxed_in": "r²SCAN", "starting_structure": "a calculated one from the Open Quantum Materials Database"}, "values": {"formation_energy_with_its_atom_put_in_its_element_eV": 13.46, "the_same_with_no_atom_moved_eV": 15.11, "element_as": "hcp Hf (space group P6_3/mmc)", "change_of_net_moment_muB": 2.0}, "ground_state": {"method": "r²SCAN", "program": "dft", "energy_above_hull_meV_per_atom": 46, "magnetic_order": "none"}, "notes_on_the_results": {"notes": ["Relaxing moves the nearest atoms: 1 O by 0.01 Å outwards; 4 N by between 0.25 Å inwards and 0.21 Å outwards. That counts only the distance from the site, and the whole move is up to 1.67 Å. The distances that shorten by 0.4 Å or more, to under 3.6 Å, are 1 N–O from 3.37 to 1.25 Å, 1 Hf–N from 5.07 to 3.32 Å, 1 N–O from 3.37 to 2.95 Å and 1 O–O from 3.99 to 3.55 Å.", "The crystal's gap in r²SCAN is 2.35 eV, and the vacancy leaves 2.0 empty states in it, about 1.9 eV above the valence band.", "A learned potential (PET-OMat) gave DFT its first guess. It also pushed the atoms around this vacancy to look for other minima, and the lowest that it reached in that way led DFT to the form that counts. Such a search can miss a still lower one. Six further starting structures for DFT had a new bond or two between the vacancy's anions, or one anion moved into the empty site. Those gave no clearly lower form. Also relaxed: the same site from a starting structure with bonded anions, 0.29 eV higher (its largest move is N's 1.01 Å, its shortest new contact is N–N at 1.25 Å and its highest filled level lies about 0.7 eV above the valence band); the same site from a starting structure with an anion in the empty site, 1.07 eV higher (its largest move is O's 2.30 Å and its shortest new contact is N–O at 1.54 Å); the same site from its first guess, 1.10 eV higher (its largest move is N's 0.17 Å).", "The remaining notes are on the crystal's structure and ground state.", "The crystal's relaxation began in space group C2/m with 5 atoms in the primitive cell, and ended within 0.03 Å of the higher symmetry of space group I4/mmm.", "The crystal lies 46 meV per atom above another structure of this formula, one from the Materials Project in space group P1."]}, "run_times": {"this_property": ["The learned potential PET-OMat, relaxations of a supercell with a vacancy (59 atoms, 1 defect position): 48 s on 16 vCPUs (AMD EPYC).", "r²SCAN relaxation in a fixed cell, 16 runs (8 k-points): from 29 s (59 atoms, 5 steps) to 3.0 min (59 atoms, spin-polarised, 15 steps) on 16 vCPUs (AMD EPYC), summing to 27 min.", "r²SCAN single point, 26 runs (59 atoms, spin-polarised): from 33 s to 4.7 min (both of those: 8 k-points) on 16 vCPUs (AMD EPYC), summing to 28 min.", "r²SCAN single point, 2 runs (5 atoms): 6 s (96 k-points) and 7 s (192 k-points) on 4 vCPUs (AMD EPYC).", "Together these used 15 vCPU-hours.", "Its runs, timed or not, include those on the perfect crystal, but not any shared ones behind its element's energy."]}}